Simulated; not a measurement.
{"subject": "Diffusion of Nb in place of Cu, with one Cu vacancy, along the (112)[1-10] symmetric tilt boundary of CuAl2 (θ phase)", "series": ["Vacancies, alone or with a guest, diffusing along the (112)[1-10] symmetric tilt boundary of CuAl2 (θ phase), in which the moving element changes", "Diffusion of Nb in place of Cu, with one Cu vacancy, along grain boundaries of CuAl2 (θ phase), in which the boundary changes"], "method": "Plane-wave PAW r²SCAN, at a cutoff of 450 eV, with no spin–orbit coupling, zero-point energy, tunnelling or entropy. The periodic cell has 138 sites and one defect, 9.8 Å from its images. Its size is fixed, as are the atoms at its second boundary, 12.1 Å away. The perfect crystal's cell has 96 sites, and meshes that are about as dense. A learned potential proposed the defect's forms and the hops between them, some of several atoms at once, within about 4.5 Å of the boundary. An optimiser of ours then relaxed on r²SCAN's forces the forms that might be lowest, and the forms and saddles of the lowest routes, aiming at 0.03 eV/Å, on 6 k-points and with a Gaussian smearing of 0.25 eV. It passed by those of the host's hops that the potential, corrected by the case's DFT results, put about 0.3 eV or more under their route's top. For some lesser hop it found only a path that stays under the route's top, and no saddle. Hops in which atoms pass from site to site in a ring round the cell, or that take an antisite about half its width from the rest of the defect, were left out. Each relaxed hop was traced from end to end, in steps that move no atom by more than about 1 Å, so a short one may have no points but its ends and its top. No frequencies were calculated. Each energy is a single point on 31 k-points, with a search for lower electronic states, extrapolated from a smearing of 0.15 eV. There the program solves a few k-points and interpolates to the rest, and the search's trials take a coarser mesh. The other methods are such single points on r²SCAN's deciding structures, on 31 k-points, scaled to their own volume of CuAl2: PBEsol (360 eV, lengths × 1.0011) and RPBE (360 eV, lengths × 1.0199). Lengths, charges and moments are r²SCAN's. A route is a chain of hops that carries Nb on without end, at least partly along the named direction, and its migration barrier is its highest point over that defect's lowest form. A guest and its vacancy or extra atom travel together, within about half the cell's width, so routes on which they part are left out. Of the host's atoms only Cu was sent from site to site, so forms and routes with antisites weren't sought, though any that turned up count. They could raise or lower the barrier. Each migration barrier counts from the lowest state in its own cell, so where the boundary binds the mover it can have a higher one than the crystal and still carry more.", "known_errors": "In random cases without a gap, a second search, twice as hard and on another potential, changed the easiest direction's value by 0.03 eV on average (2% of the mean value), and by over 0.1 eV in 4 of 32, and the other direction's by 0.02 eV on average (1% of the mean value), and by over 0.1 eV in 3 of 32. In tests, mostly of metals' grain boundaries, a new search in a cell of about twice the area changed the easiest direction's value by 0.15 eV on average (8% of the mean value), and by over 0.1 eV in 7 of 12, and the other direction's by 0.13 eV on average (6% of the mean value), and by over 0.1 eV in 3 of 11. One ordered boundary or interface at 0 K isn't a real one, which is more disordered and has many routes. ", "lab_check": "Too few measurements could be compared to pass or fail our migration barriers in conducting compounds. The mean error of r²SCAN was 1.56 eV for 3 loosely measured activation energies of guests in films of TiN (205% of their size, with all of ours too high). Such measurements disagree widely, and a film may have open gaps between its grains.", "clean_boundary": {"method": "r²SCAN", "crystal": "θ phase", "disorientation_deg": 59.03, "energy_J_m2": 0.232, "excess_volume_A": 0.06, "roomiest_hole_radius_A": 2.33, "roomiest_hole_radius_in_the_bulk_A": 1.85, "repeat_in_coincidence_cells": 2, "found_by": "A search of 14,672 trials on interatomic potentials, ranked by the learned PET-MAD, varied the grains' slide, the boundary's number of atoms and its repeat, at the crystal's composition. r²SCAN relaxed the lowest candidates, and this is the lowest of those that ended soundly, or the simplest that ties with it."}, "doubts": ["At the boundary a lone Cu vacancy's lowest route passes through antisites in r²SCAN. Those weren't sought systematically beside the guest, so the guest's barrier may be too high, and its values don't compare with that vacancy's.", "Some of these results are doubtful; see the notes after them."], "at_the_boundary": [{"defect": "Nb in place of Cu, with one Cu vacancy", "searched": {"PET-MAD": {"starts": 716, "forms": 625, "paths": 422}, "r²SCAN": {"forms": 28, "paths": 13, "further_tops_looked_at": 16}}, "forms": [{"form": "A", "Nb": {"height_A": 0.15, "neighbours_A": {"Al": [2.59, 2.67, 2.74, 2.75, 2.78, 2.83, 2.86, 2.9, 2.91, 3.09], "Cu": [2.61, 2.85]}, "next_atom_beyond_those_A": 3.45, "Voronoi_volume_A3": 15.3, "from_the_nearest_Cu_site_A": 0.49, "moment_muB": 0.0}, "emptiest_Cu_site_before_it_was_emptied": {"height_A": 0.21, "neighbours_A": {"Al": [2.39, 2.44, 2.45, 2.52, 2.56, 2.6, 2.69], "Cu": [2.52, 2.74, 2.98]}, "next_atom_beyond_those_A": 3.19, "Voronoi_volume_A3": 13.1}, "nearest_atom_to_that_site_now_A": 2.07, "Nb_to_that_A": 3.43, "over_the_lowest_form_eV": {"r²SCAN": 0.0}}, {"form": "B", "Nb": {"height_A": 1.19, "neighbours_A": {"Cu": [2.72, 2.75, 3.06], "Al": [2.73, 2.73, 2.77, 2.8, 2.88, 2.92, 2.93, 2.97, 3.13, 3.16, 3.19, 3.36]}, "next_atom_beyond_those_A": 4.28, "Voronoi_volume_A3": 16.2, "from_the_nearest_Cu_site_A": 2.43, "moment_muB": 0.0}, "antisites": ["Nb on Al, 4.4 Å from the empty site"], "atoms_between_sites": ["Al", "Al", "Al", "Al", "Al", "Cu"], "element_of_the_empty_site": "Al", "emptiest_Cu_site_before_it_was_emptied": {"height_A": 0.03, "neighbours_A": {"Al": [2.43, 2.46, 2.58, 2.59, 2.62, 2.66, 2.77], "Cu": [2.48, 2.72]}, "next_atom_beyond_those_A": 3.1, "Voronoi_volume_A3": 13.8}, "nearest_atom_to_that_site_now_A": 1.22, "Nb_to_that_A": 4.56, "host_atoms_well_off_their_sites": 6, "over_the_lowest_form_eV": {"r²SCAN": 0.03}}, {"form": "C", "Nb": {"height_A": 1.79, "neighbours_A": {"Al": [2.64, 2.66, 2.71, 2.72, 2.73, 2.74, 2.83, 2.86, 2.87, 3.31], "Cu": [2.74, 3.02]}, "next_atom_beyond_those_A": 3.7, "Voronoi_volume_A3": 15.8, "from_the_nearest_Cu_site_A": 0.48, "moment_muB": 0.0}, "emptiest_Cu_site_before_it_was_emptied": {"height_A": 0.21, "neighbours_A": {"Al": [2.39, 2.44, 2.45, 2.52, 2.56, 2.6, 2.69], "Cu": [2.52, 2.74, 2.98]}, "next_atom_beyond_those_A": 3.19, "Voronoi_volume_A3": 13.1}, "nearest_atom_to_that_site_now_A": 1.76, "Nb_to_that_A": 4.45, "over_the_lowest_form_eV": {"r²SCAN": 0.62}}, {"form": "D", "Nb": {"height_A": 0.15, "neighbours_A": {"Al": [2.52, 2.64, 2.66, 2.66, 2.74, 2.77, 2.78, 3.01, 3.08], "Cu": [2.7, 2.75, 3.14]}, "next_atom_beyond_those_A": 3.78, "Voronoi_volume_A3": 15.1, "from_the_nearest_Cu_site_A": 0.3, "moment_muB": 0.0}, "emptiest_Cu_site_before_it_was_emptied": {"height_A": 0.03, "neighbours_A": {"Al": [2.43, 2.46, 2.58, 2.59, 2.62, 2.66, 2.77], "Cu": [2.48, 2.72]}, "next_atom_beyond_those_A": 3.1, "Voronoi_volume_A3": 13.8}, "nearest_atom_to_that_site_now_A": 2.28, "Nb_to_that_A": 3.95, "over_the_lowest_form_eV": {"r²SCAN": 0.79}}, {"form": "E", "Nb": {"height_A": 1.07, "neighbours_A": {"Al": [2.57, 2.73, 2.75, 2.8, 2.87, 2.88, 2.92, 3.06, 3.07, 3.15, 3.25], "Cu": [2.69, 2.85, 2.95]}, "next_atom_beyond_those_A": 4.07, "Voronoi_volume_A3": 15.9, "from_the_nearest_Cu_site_A": 2.34, "moment_muB": 0.0}, "antisites": ["Nb on Al, 4.5 Å from the empty site"], "atoms_between_sites": ["Al", "Al", "Al", "Cu"], "element_of_the_empty_site": "Cu", "emptiest_Cu_site_before_it_was_emptied": {"height_A": 0.21, "neighbours_A": {"Al": [2.39, 2.44, 2.45, 2.52, 2.56, 2.6, 2.69], "Cu": [2.52, 2.74, 2.98]}, "next_atom_beyond_those_A": 3.19, "Voronoi_volume_A3": 13.1}, "nearest_atom_to_that_site_now_A": 1.49, "Nb_to_that_A": 2.61, "host_atoms_well_off_their_sites": 2, "over_the_lowest_form_eV": {"r²SCAN": 1.06}}, {"form": "F", "Nb": {"height_A": 0.03, "neighbours_A": {"Al": [2.55, 2.61, 2.66, 2.66, 2.67, 2.73, 2.75, 2.92, 3.29], "Cu": [2.77, 2.94, 3.04, 3.16]}, "next_atom_beyond_those_A": 3.85, "Voronoi_volume_A3": 15.0, "from_the_nearest_Cu_site_A": 0.34, "moment_muB": 0.0}, "emptiest_Cu_site_before_it_was_emptied": {"height_A": 1.95, "neighbours_A": {"Al": [2.43, 2.46, 2.47, 2.52, 2.52, 2.55, 2.62, 2.63], "Cu": [2.46]}, "next_atom_beyond_those_A": 3.94, "Voronoi_volume_A3": 12.8}, "nearest_atom_to_that_site_now_A": 2.08, "Nb_to_that_A": 3.88, "over_the_lowest_form_eV": {"r²SCAN": 1.16}}], "main_hops": [{"hop": 1, "between_forms": ["C", "E"], "atoms_that_move_A": [["Cu", 2.58], ["Al", 1.98], ["Nb", 1.9], ["Al", 1.39]], "Nb_at_the_top": {"height_A": 1.61, "neighbours_A": {"Al": [2.68, 2.74, 2.74, 2.76, 2.76, 2.86, 2.92, 2.98, 3.14], "Cu": [2.95, 3.15, 3.26, 3.37]}, "next_atom_beyond_those_A": 3.58, "Voronoi_volume_A3": 17.2, "moment_muB": 0.0}, "top": "A saddle that converged only to 0.23 eV/Å.", "top_over_its_two_ends_eV": {"r²SCAN": [1.24, 0.8]}, "top_over_the_lowest_form_eV": {"r²SCAN": 1.86}}, {"hop": 2, "between_forms": ["one that isn't listed", "one that isn't listed"], "atoms_that_move_A": [["Cu", 3.88]], "Cu_at_the_top": {"height_A": 0.02, "neighbours_A": {"Al": [2.29, 2.38, 2.41, 2.48, 2.55, 2.67, 2.74]}, "next_atom_beyond_those_A": 3.22, "Voronoi_volume_A3": 15.0, "moment_muB": 0.0}, "top_over_the_lowest_form_eV": {"r²SCAN": 2.18}}, {"hop": 3, "between_forms": ["F", "one that isn't listed"], "atoms_that_move_A": [["Cu", 4.18]], "Cu_at_the_top": {"height_A": 2.3, "neighbours_A": {"Al": [2.35, 2.38, 2.4, 2.59, 2.73, 2.79, 3.06, 3.07], "Cu": [2.8]}, "next_atom_beyond_those_A": 3.61, "Voronoi_volume_A3": 15.9, "moment_muB": 0.0}, "top_over_the_lowest_form_eV": {"r²SCAN": 2.21}}, {"hop": 4, "between_forms": ["F", "D"], "atoms_that_move_A": [["Cu", 3.19]], "Cu_at_the_top": {"height_A": 1.49, "neighbours_A": {"Al": [2.3, 2.38, 2.39, 2.45]}, "next_atom_beyond_those_A": 2.86, "Voronoi_volume_A3": 16.5, "moment_muB": 0.0}, "top_over_its_two_ends_eV": {"r²SCAN": [1.09, 1.46]}, "top_over_the_lowest_form_eV": {"r²SCAN": 2.25}}, {"hop": 5, "between_forms": ["C", "one that isn't listed"], "atoms_that_move_A": [["Cu", 2.91]], "Cu_at_the_top": {"height_A": 1.56, "neighbours_A": {"Al": [2.26, 2.3, 2.37, 2.47, 2.53], "Cu": [2.59]}, "next_atom_beyond_those_A": 3.11, "Voronoi_volume_A3": 14.6, "moment_muB": 0.0}, "top_over_the_lowest_form_eV": {"r²SCAN": 2.26}}], "lowest_route_along_[1-10]": {"highest_hop": 5, "migration_barrier_eV": {"r²SCAN": 2.26, "PBEsol": 2.21, "RPBE": 1.86}}, "lowest_route_along_[11-1]": {"highest_hop": 5, "migration_barrier_eV": {"r²SCAN": 2.26, "PBEsol": 2.21, "RPBE": 1.86}}}], "structures": {"of": "Nb in place of Cu, with one Cu vacancy, at the boundary, relaxed in r²SCAN", "cell_A": [[8.4873, 4.8752, 0.0], [0.0, 9.7504, 0.0], [0.0, 0.0, 24.1337]], "boundary_at_z_A": 12.07, "symbols": "Al Al Al Al Al Al Al Al Al Al Al Al Al Al Al Cu Cu Cu Cu Cu Cu Cu Cu Cu Cu Cu Al Al Al Al Al Al Al Al Al Al Al Al Al Al Al Al Al Al Al Al Al Al Al Al Al Al Al Al Al Al Al Al Al Al Al Al Al Al Al Al Al Al Al Al Al Al Al Al Al Al Al Al Al Al Al Al Al Al Al Al Al Al Al Al Al Al Al Al Al Al Al Al Al Al Al Al Al Cu Cu Cu Cu Cu Cu Cu Cu Cu Cu Cu Cu Cu Cu Cu Cu Cu Cu Cu Cu Cu Cu Cu Cu Cu Cu Cu Cu Cu Cu Cu Cu Cu Nb", "lowest_form_A": [[5.26, 6.21, 0.24], [5.37, 11.35, 0.3], [1.02, 3.48, 0.87], [1.04, 8.43, 1.06], [6.68, 4.68, 1.79], [3.84, 9.62, 1.83], [6.82, 9.65, 1.85], [3.94, 4.65, 1.85], [4.6, 9.84, 22.17], [7.44, 8.48, 22.81], [7.35, 13.24, 23.09], [3.24, 3.05, 23.46], [3.14, 7.98, 23.46], [8.26, 5.86, 23.91], [8.46, 10.73, 23.94], [2.21, 10.49, 0.03], [5.4, 8.66, 0.21], [7.33, 7.24, 1.54], [7.44, 12.09, 1.56], [3.24, 7.19, 1.64], [3.24, 2.31, 1.65], [5.28, 12.27, 22.18], [5.28, 7.36, 22.19], [1.08, 7.25, 22.24], [1.07, 2.35, 22.29], [2.49, 5.52, 24.07], [1.14, 5.88, 2.4], [1.1, 1.11, 2.41], [5.36, 12.14, 3.07], [5.33, 7.3, 3.09], [8.28, 13.34, 3.76], [8.28, 8.44, 3.78], [2.45, 3.54, 3.83], [2.46, 8.42, 3.83], [5.38, 4.74, 4.46], [5.39, 9.62, 4.47], [1.13, 1.25, 5.21], [1.15, 6.11, 5.22], [6.76, 7.3, 5.87], [6.75, 12.18, 5.88], [4.04, 7.27, 5.88], [4.05, 2.41, 5.89], [1.16, 8.46, 6.5], [1.16, 3.59, 6.53], [5.42, 4.92, 7.29], [5.4, 9.88, 7.32], [8.33, 11.02, 7.99], [8.36, 6.17, 7.9], [2.52, 11.0, 7.97], [2.51, 6.08, 7.99], [5.43, 7.29, 8.62], [5.46, 12.25, 8.81], [1.16, 8.65, 9.32], [1.18, 3.79, 9.32], [6.74, 9.82, 9.86], [6.9, 5.05, 9.81], [3.78, 9.66, 10.04], [4.03, 4.86, 10.01], [1.23, 6.24, 10.96], [1.2, 1.39, 11.01], [5.13, 11.17, 11.57], [5.33, 6.69, 11.38], [0.12, 8.8, 11.84], [0.22, 3.93, 11.84], [3.13, 8.04, 12.38], [3.13, 3.26, 12.45], [7.45, 11.23, 12.82], [7.38, 6.17, 13.04], [1.77, 9.88, 13.81], [4.43, 5.07, 13.97], [1.74, 5.06, 13.87], [4.46, 9.82, 13.94], [7.32, 8.72, 14.46], [7.26, 13.53, 14.44], [3.06, 2.43, 15.23], [3.11, 7.34, 15.16], [0.19, 1.29, 15.81], [0.18, 6.18, 15.82], [5.98, 11.04, 15.95], [6.0, 6.19, 15.94], [3.07, 9.83, 16.55], [3.09, 4.98, 16.53], [7.32, 13.39, 17.29], [7.33, 8.52, 17.29], [1.72, 7.34, 17.91], [1.73, 2.45, 17.91], [4.43, 7.35, 17.99], [4.43, 12.24, 18.02], [7.34, 6.17, 18.6], [7.35, 11.05, 18.59], [3.08, 9.72, 19.36], [3.1, 4.84, 19.38], [0.18, 3.6, 20.0], [0.2, 8.49, 20.0], [6.02, 3.67, 20.06], [6.01, 8.55, 20.07], [3.11, 7.38, 20.68], [3.11, 2.49, 20.69], [7.36, 5.94, 21.39], [7.38, 10.93, 21.4], [1.72, 4.74, 21.91], [1.75, 9.65, 21.92], [4.54, 4.93, 22.09], [7.47, 6.06, 3.74], [7.51, 10.94, 3.8], [3.26, 6.01, 3.81], [3.25, 10.91, 3.83], [7.52, 4.86, 5.83], [7.52, 9.75, 5.88], [3.29, 9.72, 5.9], [3.28, 4.83, 5.9], [7.58, 13.42, 7.92], [7.53, 8.54, 7.94], [3.27, 8.51, 7.96], [3.3, 3.63, 8.0], [3.31, 2.42, 10.17], [3.28, 7.26, 10.09], [7.52, 7.44, 10.18], [7.54, 12.18, 10.2], [6.27, 8.99, 12.15], [1.05, 7.4, 13.65], [1.04, 2.49, 13.64], [5.23, 7.42, 13.76], [5.14, 12.15, 13.88], [0.92, 8.58, 15.8], [0.93, 3.71, 15.83], [5.2, 8.58, 15.94], [5.19, 3.71, 15.94], [0.95, 9.77, 17.91], [0.98, 4.89, 17.92], [5.21, 4.92, 18.0], [5.21, 9.8, 18.0], [0.97, 1.22, 20.01], [0.98, 6.1, 20.0], [5.23, 6.14, 20.07], [5.24, 11.0, 20.08], [5.86, 3.97, 11.91]], "top_of_the_easiest_route_A": [[5.26, 6.21, 0.24], [5.37, 11.35, 0.3], [1.02, 3.48, 0.87], [1.04, 8.43, 1.06], [6.68, 4.68, 1.79], [3.84, 9.62, 1.83], [6.82, 9.65, 1.85], [3.94, 4.65, 1.85], [4.6, 9.84, 22.17], [7.44, 8.48, 22.81], [7.35, 13.24, 23.09], [3.24, 3.05, 23.46], [3.14, 7.98, 23.46], [8.26, 5.86, 23.91], [8.46, 10.73, 23.94], [2.21, 10.49, 0.03], [5.4, 8.66, 0.21], [7.33, 7.24, 1.54], [7.44, 12.09, 1.56], [3.24, 7.19, 1.64], [3.24, 2.31, 1.65], [5.28, 12.27, 22.18], [5.28, 7.36, 22.19], [1.08, 7.25, 22.24], [1.07, 2.35, 22.29], [2.49, 5.52, 24.07], [1.13, 5.87, 2.38], [1.08, 1.11, 2.4], [5.35, 12.11, 3.07], [5.32, 7.25, 3.09], [8.26, 13.3, 3.76], [8.24, 8.39, 3.76], [2.41, 3.51, 3.82], [2.44, 8.39, 3.82], [5.35, 4.71, 4.46], [5.35, 9.59, 4.42], [1.09, 1.17, 5.18], [1.11, 6.04, 5.23], [6.7, 7.2, 5.82], [6.72, 12.11, 5.84], [4.01, 7.2, 5.87], [4.01, 2.35, 5.9], [1.11, 8.41, 6.52], [1.11, 3.51, 6.51], [5.36, 4.81, 7.28], [5.33, 9.72, 7.23], [8.26, 10.89, 7.82], [8.26, 6.05, 7.9], [2.44, 10.91, 7.94], [2.45, 6.03, 7.95], [5.4, 7.16, 8.58], [5.42, 12.07, 8.7], [1.21, 8.76, 9.4], [1.06, 3.76, 9.34], [6.6, 9.69, 9.64], [6.91, 4.86, 10.0], [3.93, 9.68, 9.91], [3.83, 4.74, 10.11], [1.58, 6.23, 11.46], [1.09, 1.46, 11.15], [5.29, 11.55, 11.4], [5.28, 6.52, 11.43], [0.39, 8.72, 12.09], [-0.16, 4.18, 11.75], [3.28, 8.5, 12.18], [3.09, 3.06, 12.37], [7.43, 11.29, 13.08], [7.33, 6.23, 13.17], [1.9, 10.0, 13.89], [4.5, 5.04, 13.82], [1.53, 4.78, 13.76], [4.61, 10.04, 13.88], [7.33, 8.8, 14.39], [7.37, 13.62, 14.58], [3.09, 2.6, 15.16], [3.27, 7.57, 15.67], [0.24, 1.33, 15.83], [0.38, 6.28, 15.72], [6.12, 11.2, 15.91], [6.01, 6.26, 15.88], [3.15, 10.08, 16.58], [3.1, 5.0, 16.56], [7.39, 13.46, 17.3], [7.39, 8.58, 17.3], [1.76, 7.41, 17.96], [1.76, 2.51, 17.93], [4.53, 7.46, 18.04], [4.47, 12.31, 18.0], [7.38, 6.23, 18.6], [7.39, 11.12, 18.6], [3.13, 9.76, 19.38], [3.13, 4.86, 19.38], [0.21, 3.65, 19.99], [0.21, 8.54, 20.01], [6.04, 3.71, 20.07], [6.05, 8.6, 20.09], [3.13, 7.42, 20.69], [3.13, 2.52, 20.7], [7.38, 5.94, 21.38], [7.4, 10.92, 21.4], [1.72, 4.76, 21.92], [1.76, 9.67, 21.93], [4.53, 4.93, 22.08], [7.45, 6.0, 3.75], [7.5, 10.9, 3.78], [3.21, 5.98, 3.81], [3.22, 10.88, 3.82], [7.48, 4.76, 5.85], [7.45, 9.65, 5.82], [3.23, 9.66, 5.87], [3.23, 4.75, 5.88], [7.51, 13.32, 7.98], [7.5, 8.37, 7.86], [3.23, 8.41, 7.92], [3.23, 3.57, 8.0], [3.19, 2.32, 10.1], [3.3, 7.21, 10.03], [7.42, 7.32, 10.19], [5.8, 9.0, 11.84], [6.37, 4.09, 12.22], [2.63, 6.74, 13.63], [0.93, 2.5, 13.58], [5.11, 7.48, 13.76], [5.19, 12.38, 13.78], [1.06, 8.66, 15.8], [0.96, 3.73, 15.85], [5.35, 8.77, 15.9], [5.23, 3.81, 15.92], [1.0, 9.84, 17.94], [1.0, 4.97, 17.91], [5.25, 4.98, 17.99], [5.28, 9.89, 18.01], [1.0, 1.27, 20.03], [1.01, 6.14, 20.01], [5.26, 6.18, 20.06], [5.27, 11.05, 20.08], [7.76, 11.96, 10.35]]}, "notes_on_the_results": {"doubts": ["For Nb in place of Cu, with one Cu vacancy, at the boundary: its route along [1-10] passes a form with an atom on another element's site, and such routes weren't sought systematically.", "For Nb in place of Cu, with one Cu vacancy, at the boundary: its route along [11-1] passes a form with an atom on another element's site, and such routes weren't sought systematically.", "For Nb in place of Cu, with one Cu vacancy, in the perfect crystal: its lowest form has an atom on another element's site, and might come apart. Such forms weren't sought systematically, so other cells may have one that was missed. In r²SCAN, at the relaxations' settings, it lies 1.35 eV under the lowest relaxed form with none, from which its barriers would be that much lower.", "For Nb in place of Cu, with one Cu vacancy, in the perfect crystal: its route in any direction passes a form with an atom on another element's site, and such routes weren't sought systematically.", "For Nb in place of Cu, with one Cu vacancy, in the perfect crystal: its highest hop in any direction moves 4 atoms at once, by 8.0 Å in all, in a cell only 9.6 Å wide, so its barrier may depend on that width."]}, "run_times": ["search for forms and paths on the learned potential PET-MAD (137 atoms): 5,220 s on 16 vCPUs (Intel Xeon).", "r²SCAN relaxations of forms, paths and saddles in the DFT code, 17 runs (137 atoms): 17 to 319 s each on one H100.", "force constants on the learned potential PET-MAD, from which DFT's optimiser starts, 14 runs (137 atoms): 34 to 252 s each on 8 vCPUs (AMD EPYC, Intel Xeon).", "search for forms and paths on the learned potential PET-MAD, 10 runs (95 to 137 atoms): 3 to 2,051 s each on 8 vCPUs (AMD EPYC, Intel Xeon).", "r²SCAN single point, with a search for lower electronic states, in the DFT code, 16 runs (95 to 137 atoms): 18 to 33 s each on one H100.", "PBEsol stresses of the perfect crystal, for its lattice, in the DFT code (6 atoms): 51 s on 16 vCPUs (AMD EPYC).", "PBEsol single point, with a search for lower electronic states, in the DFT code, 7 runs (95 to 137 atoms): 14 to 20 s each on one H100.", "RPBE stresses of the perfect crystal, for its lattice, in the DFT code (6 atoms): 49 s on 16 vCPUs (AMD EPYC).", "RPBE single point, with a search for lower electronic states, in the DFT code, 8 runs (95 to 138 atoms): 16 to 22 s each on one H100.", "r²SCAN single point, with a search for lower electronic states, in the DFT code (138 atoms): 25 s on one H200.", "PBEsol single point, with a search for lower electronic states, in the DFT code (138 atoms): 15 s on one H200.", "r²SCAN relaxations of forms, paths and saddles in the DFT code, 8 runs (95 atoms): 343 to 2,268 s each on 8 vCPUs (AMD EPYC 9755).", "r²SCAN single point, with a search for lower electronic states, in the DFT code (96 atoms): 247 s on 8 vCPUs (AMD EPYC).", "PBEsol single point, with a search for lower electronic states, in the DFT code (96 atoms): 120 s on 8 vCPUs (AMD EPYC).", "RPBE single point, with a search for lower electronic states, in the DFT code (96 atoms): 129 s on 8 vCPUs (AMD EPYC)."]}